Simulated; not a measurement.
{"formula": "Rb3Ce3MgS8", "space_group": "R-3m", "property": "band gap", "method": {"name": "HSE06, without phonons or spin–orbit coupling", "program": "The DFT code, with its own PAW data", "known_error": "We have no test on such magnets, and in our tests on 44 magnetic insulators of 3d metals HSE06 missed the measured gap by 0.7 eV on average."}, "notes": ["The remaining notes are on the crystal's structure and ground state.", "r²SCAN leaves the 4f electron of trivalent Ce at the Fermi level, which can make an insulator a metal. A partly filled 4f shell has several states in r²SCAN, and a calculation can end in one that is up to 0.1 eV per atom above the lowest.", "r²SCAN+rVV10 can give a metal moments that are too large, or that the real one lacks, and can choose the wrong order."], "caution": "The crystal's structure or ground state is in some doubt; see the notes after the results.", "structure": {"cell": {"a": 8.104, "c": 23.044}, "sites": [["Rb", "9d", 0.5, 0, 0.5], ["Ce", "9e", 0.5, 0, 0], ["Mg", "3a", 0, 0, 0], ["S", "6c", 0, 0, 0.2674], ["S", "18h", 0.1638, 0.8362, 0.0616]], "relaxed_in": "r²SCAN+rVV10", "starting_structure": "a calculated one from the Alexandria database"}, "values": {"band_gap_eV": 1.13, "gap_type": null, "least_direct_gap_eV": null, "sizes_of_the_largest_moments_within_atomic_spheres_μB": {"Ce": 0.99}}, "ground_state": {"method": "r²SCAN+rVV10", "program": "dft", "energy_above_hull_meV_per_atom": 57, "band_gap_eV": 0.0, "magnetic_order": "ferromagnetic", "kind_of_order_is_decided_in_this_method": false}, "notes_on_the_results": {"notes": ["By itself the majority spin has a gap of 1.13 eV, and the minority spin one of 2.04.", "The band edges were sought over the whole zone, but the least direct gap wasn't.", "HSE06's state is the lowest that the DFT code found in a search among other orbitals, spin states and valences, in the ground state's cell and magnetic order.", "It lies 18 meV per atom below the state that HSE06 reaches without a search, which over the whole zone has no gap, or one under 0.05 eV.", "Atoms of Ce whose moments are alike in size in r²SCAN+rVV10, at about 0.39 μB, have from 0.00 to 0.99 μB in it.", "Its electrons have less symmetry than the structure, which wasn't relaxed in that state.", "A distortion would probably widen the gap.", "The search can miss a lower state, and doesn't try orders of the charges or orbitals that need a larger cell.", "The gap is from a k-mesh of 50 points, and changes by under 1% on one of 147.", "The structure was relaxed as a metal's, since r²SCAN+rVV10 leaves it no gap.", "The remaining notes are on the crystal's structure and ground state.", "The magnetic order is undecided, since the lowest states are too close to rank with confidence.", "The ground state's Fermi level lies less than 0.1 eV above a gap of about 1.1 eV, with 1 electron between them for every 15 atoms, and less than 0.1 eV below a gap of about 0.4 eV, with 2 holes between them for every 15 atoms."]}, "run_times": {"this_property": ["HSE06 single point (15 atoms, 50 k-points, spin-polarised): 88 s on 16 vCPUs (Intel Xeon).", "HSE06 search for a lower state of the electrons (15 atoms, 50 k-points, spin-polarised): 26 min on 16 vCPUs (Intel Xeon).", "HSE06 single point with a search for the band edges (15 atoms, 50 k-points, spin-polarised): 43 s on 16 vCPUs (Intel Xeon).", "HSE06 single point with a search for the band edges, on a denser k-mesh (15 atoms, 147 k-points, spin-polarised): 2.0 min on 16 vCPUs (Intel Xeon).", "HSE06 single point, repeated for the band edges of the state without a search (15 atoms, 50 k-points, spin-polarised): 88 s on 16 vCPUs (Intel Xeon).", "HSE06 single point for the band edges of the state without a search (15 atoms, 50 k-points, spin-polarised): 2.4 min on 16 vCPUs (Intel Xeon).", "Together these used 9.0 vCPU-hours."]}}